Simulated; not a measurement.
{"formula": "Fe2SiO4", "space_group": "R-3", "property": "dielectric response", "method": {"name": "r²SCAN+U (U = 2.5 eV on Fe) finite displacements for the vibrations and the Born charges, by forces and Berry phases, and HSE06 perturbation theory for the electronic permittivity, at 0 K, in its magnetic order and averaged over that order's domains", "program": "dft", "known_error": "In our tests of this method on magnetic insulators in which HSE06 gave a value, most of them with a U, the electronic permittivity was typically 5% from the measured one (12 crystals, whose mean errors reached 10%), and the static one typically 7% (15, many measured at room temperature, whose mean errors reached 21%)."}, "notes": ["Perturbation theory here doesn't take r²SCAN with spin, so the electronic permittivity is HSE06's, on the same structure.", "The indices and the reflectance, at normal incidence, hold well below the gap and above the vibrations, and the polarisability is by Clausius and Mossotti's relation. A single permittivity is a mean over directions, and the single index and the reflectance follow from the mean electronic permittivity. The principal indices are listed lowest first, and the birefringence is their spread.", "Tensors have x along a and y in the plane of a and b, and a Born tensor is that of the atom at its site's listed position, with a row for each direction of the field. An element's sites are numbered in the structure's order.", "The listed frequencies are harmonic, at Γ and transverse, with each degenerate set given once. Stability away from Γ wasn't calculated.", "The remaining notes are on the crystal's structure and ground state.", "The measured crystal that matches it was made under high pressure, and may be only metastable at normal pressure.", "A real form can lie above another if it is made at high pressure or temperature. DFT can also misrank two forms, as r²SCAN puts rutile above anatase, and hcp Co above bcc.", "In our tests on oxides, the gap in r²SCAN with a U missed measured ones by 0.5 eV on average, and was about as often too wide as too narrow.", "r²SCAN+U can choose the wrong magnetic order, or give one to a crystal that really has none.", "With a U, an order of the d orbitals can distort a crystal far more than it really does."], "caution": "The crystal's structure or ground state is in some doubt; see the notes after the results.", "structure": {"cell": {"a": 5.819, "c": 14.362}, "sites": [["Fe", "3a", 0, 0, 0], ["Fe", "9d", 0.5, 0, 0.5], ["Si", "6c", 0, 0, 0.375], ["O", "6c", 0, 0, 0.2604], ["O", "18f", 0.0243, 0.5063, 0.2529]], "relaxed_in": "r²SCAN+U (U = 2.5 eV on Fe)", "starting_structure": "a measured one from the Crystallography Open Database"}, "values": {"static_permittivity": 10.1, "electronic_permittivity": 3.86, "ionic_permittivity": 6.2, "refractive_index": 1.97, "principal_refractive_indices": [1.949, 1.974, 1.974], "birefringence": 0.025, "reflectance_below_the_gap": 0.106, "electronic_polarisability_Å3_per_formula_unit": 8.18, "static_permittivity_tensor": [[10.2, 0, 0], [0, 10.2, 0], [0, 0, 9.86]], "electronic_permittivity_tensor": [[3.9, 0, 0], [0, 3.9, 0], [0, 0, 3.8]], "born_charges_e": [{"site": "Fe1", "mean": 2.29, "tensor": [[2.4, -0.01, 0], [0.01, 2.4, 0], [0, 0, 2.07]]}, {"site": "Fe2", "mean": 2.34, "tensor": [[2.45, 0.27, -0.13], [0.22, 2.16, 0.04], [-0.11, 0.04, 2.42]]}, {"site": "Si", "mean": 3.52, "tensor": [[3.52, 0, 0], [0, 3.52, 0], [0, 0, 3.5]]}, {"site": "O1", "mean": -2.03, "tensor": [[-1.71, 0.03, 0], [-0.03, -1.71, 0], [0, 0, -2.66]]}, {"site": "O2", "mean": -2.05, "tensor": [[-2.36, -0.39, -0.25], [-0.36, -1.95, -0.16], [-0.21, -0.18, -1.84]]}], "infrared_active_frequencies_cm-1": [144, 145, 197, 204, 215, 297, 300, 305, 362, 364, 488, 491, 498, 805, 815, 834], "permittivity_that_each_adds": [0.01, 0.0, 0.2, 0.09, 0.01, 0.14, 3.04, 1.35, 0.0, 0.0, 0.08, 0.1, 0.12, 0.01, 0.72, 0.33], "other_optical_frequencies_cm-1": [169, 281, 284, 286, 330, 560, 563, 784, 808, 838], "highest_polar_longitudinal_frequency_cm-1": 959}, "measured": ["Measured on Fe2SiO4 (Pnma): electronic permittivity 3.35 (along a, 295 K, oscillator fit to polarized infrared reflectance).", "Measured on Fe2SiO4 (Pnma): electronic permittivity 3.5 (along b, 295 K, oscillator fit to polarized infrared reflectance).", "Measured on Fe2SiO4 (Pnma): highest zone-centre phonon 947 cm⁻¹ (293 K, polarized Raman spectroscopy).", "Measured on Fe2SiO4 (fayalite, Pnma): refractive index 1.86 (at 589 nm, single value).", "Measured on Fe2SiO4 (fayalite, Pnma): refractive index 1.88 (at 589 nm, single value for birefringent crystal).", "Measured on Fe2SiO4 (fayalite, Pnma): refractive index 1.86 (at 589 nm, single listed value).", "Measured on Fe2SiO4 (fayalite, Pnma): size of the birefringence 0.051 (at 589 nm).", "Measured on Fe2SiO4 (fayalite, Pnma): size of the birefringence 0.05 (at 589 nm).", "Measured on Fe2SiO4 (Pnma): static permittivity 8.92 (along a, two-terminal capacitance at 1 MHz)."], "ground_state": {"method": "r²SCAN+U", "program": "dft", "energy_above_hull_meV_per_atom": 16, "magnetic_order": "antiferromagnetic"}, "notes_on_the_results": {"notes": ["Of the 6.20 that the ions add to the mean permittivity, 3.04 comes from the vibration at 300 cm⁻¹ (kinetic energy 49% O and 47% Fe), 1.35 from that at 305 cm⁻¹ (53% Fe and 44% O) and 0.72 from that at 815 cm⁻¹ (56% O and 44% Si). The lowest vibration that adds 0.1 or more is at 197 cm⁻¹ (88% Fe), and adds 0.20. The polar vibrations' mean frequency, weighted by what each adds and taken over inverse squares, is 321 cm⁻¹.", "The lowest optical vibration's kinetic energy is 94% Fe, and the highest one's 98% O.", "The structure's symmetry forbids piezoelectricity.", "A comparison in PBEsol, with a U of 3.5 eV on Fe, on the crystal relaxed again, gave no result. One of its runs stopped before its end. That relaxation, and any run in PBEsol with phonons or Berry phases, count in this record's times, but not in its values.", "The remaining notes are on the crystal's structure and ground state.", "The crystal's structure is within 0.1 Å of space group Fd-3m.", "The crystal's relaxation began in space group Fd-3m with 14 atoms in the primitive cell, and didn't keep that symmetry.", "The crystal lies 16 meV per atom above another structure of this formula, a measured one (COD 9000469) in space group Pnma.", "The lowest calculated mixture of competing phases rests on the fitted energy of Fe, with which that metal's compounds are usually off by 0.1 eV for each of its atoms, and seldom by over 0.3. Alloys and other metal-rich compounds of Fe are left out in r²SCAN+U, and one of them might lower the mixture."]}, "run_times": {"this_property": ["r²SCAN+U finite-difference Γ-point phonons with their ground state (28 atoms, 64 k-points, spin-polarised): 19 min on 16 vCPUs (AMD EPYC).", "r²SCAN+U single point with Berry-phase polarisation, 29 runs (28 atoms, 5×5×5 k-mesh, spin-polarised): 21 s to 2.2 min each on 16 vCPUs, summing to 49 min.", "HSE06 single point (28 atoms, 25 k-points, spin-polarised): 6.8 min on 16 vCPUs (AMD EPYC).", "HSE06 DFPT permittivity and Born charges with their ground state (28 atoms, 25 k-points, further k-points of its own for the field's response, spin-polarised): 5.0 min on 32 vCPUs (AMD EPYC).", "PBEsol+U single point, 2 runs (28 atoms, 32 k-points, spin-polarised): 20 s each on 4 vCPUs (AMD EPYC).", "PBEsol+U search for the lowest filling of the orbitals (28 atoms, 16 k-points, spin-polarised, light settings): 1.8 min on 4 vCPUs (AMD EPYC).", "PBEsol+U relaxation, 2 runs (28 atoms, spin-polarised): 24 s (32 k-points, 8 steps) and 24 s (196 k-points, 2 steps) on 16 vCPUs (AMD EPYC).", "PBEsol+U single point with band energies, 2 runs (28 atoms, 196 k-points, spin-polarised): 39 s (bands at 51 k-points) and 39 s (bands at 40 k-points) on 16 vCPUs (AMD EPYC).", "PBEsol+U DFPT Γ-point phonons, permittivity and Born charges with their ground state, unfinished (28 atoms, 64 k-points, spin-polarised): 75 min on 16 vCPUs (AMD EPYC).", "Together these used 43 vCPU-hours."]}}